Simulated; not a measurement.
{"formula": "HfN", "space_group": "Fm-3m", "property": "relaxed structure and ground state", "method": {"name": "r²SCAN+rVV10", "program": "dft", "spin_orbit_shift_from": {"band gap": "r²SCAN+rVV10+SOC", "formation energy": "r²SCAN+rVV10+SOC"}, "in_general": "The crystal is relaxed with density functional theory in a plane-wave PAW code, using r²SCAN+rVV10, with spin. That is r²SCAN, a meta-GGA functional, with the nonlocal rVV10 term for dispersion forces. DFT starts from a learned potential's guess (PET-MAD or PET-OMat) where that lies near the starting structure, and from the starting structure too where the guess goes far. A few collinear magnetic orders are tried wherever a moment survives, and the relaxation keeps the starting symmetry unless such an order lowers it. All this is at 0 K, for perfectly ordered crystals, without zero-point energy, spin–orbit coupling or a Hubbard U.", "caveats": ["In tests, the formation energies of hafnium's oxides and nitrides differed by up to 0.07 eV per atom between programs that used the same functional."]}, "values": {"volume_Å3_per_atom": 11.5, "density_g_per_cm3": 13.89, "formation_energy_eV_per_atom": -1.97, "cohesive_energy_eV_per_atom": 7.71, "band_gap_eV": 0.0, "formation_energy_with_spin_orbit_eV_per_atom": -1.965, "band_gap_with_spin_orbit_eV": 0.0, "magnetic_order": "none"}, "structure": {"cell": {"a": 4.515}, "sites": [["Hf", "4a", 0, 0, 0], ["N", "4b", 0.5, 0.5, 0.5]], "relaxed_in": "r²SCAN+rVV10", "starting_structure": "a measured one from the Crystallography Open Database", "before_relaxation": {"space_group": "Fm-3m", "cell": {"a": 4.518}, "sites": [["Hf", "4a", 0, 0, 0], ["N", "4b", 0.5, 0.5, 0.5]]}}, "measured": ["Measured at an unlisted temperature: a = 4.518 Å (Rudy, Metallurgical Transactions 1, 1249, 1970; COD 1539063). The relaxed volume is 0.2% smaller."], "notes_on_the_results": {"notes": ["Relaxed HfN: space group Fm-3m, 2 atoms in the primitive cell, 11.50 Å³ per atom, 13.89 g/cm³", "Neighbours: Hf has 6 N at 2.26 Å and 12 Hf at 3.19 Å [HfN₆ octahedron]. N has 6 Hf at 2.26 Å.", "Formation energy: −1.970 eV per atom, from hcp Hf (space group P6_3/mmc) and N₂ molecules.", "Magnetism: no moments. No lower state came from starting with parallel spins.", "Band gap (r²SCAN+rVV10): none, so it is a metal. The density of states at the Fermi level, averaged over about 0.1 eV, is 0.30 per eV per atom.", "In r²SCAN+rVV10 it is a metal with spin–orbit coupling and without it. The coupling lowers the density of states at the Fermi level by 0.01 per eV per atom, to 0.29.", "In r²SCAN+rVV10 the coupling raises the formation energy by 0.005 eV per atom, to −1.965."]}, "run_times": {"this_calculation": ["r²SCAN+rVV10 single point, 4 runs (2 atoms): from 4 s (13×13×13 k-mesh, light settings) to 13 s (13×13×13 k-mesh, spin-polarised, light settings) on 4 vCPUs (Intel Xeon), summing to 38 s.", "r²SCAN+rVV10 relaxation, 2 runs (2 atoms, 4 steps): 12 s (16×16×16 k-mesh) and 23 s (21×21×21 k-mesh) on 4 vCPUs (Intel Xeon).", "r²SCAN+rVV10 single point with band energies (2 atoms, 12×12×12 k-mesh, bands at 298 k-points): 12 s on 4 vCPUs (Intel Xeon).", "r²SCAN+rVV10 single point with density of states (2 atoms, 18×18×18 k-mesh): 5 s on 4 vCPUs (Intel Xeon).", "r²SCAN+rVV10+SOC single point with density of states (2 atoms, 18×18×18 k-mesh): 60 s on 4 vCPUs (Intel Xeon).", "Together these used 10 vCPU-minutes."]}}